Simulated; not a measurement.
{"formula": "C16H10Se4", "space_group": "P2_1/c", "property": "orbital make-up of the electronic states", "method": {"name": "r²SCAN+rVV10, with Löwdin's projections of the states", "program": "our DFT code", "known_error": "In our tests on 61 crystals, our DFT code and VASP agreed within 0.05 eV on a centre and 1 point on a share nine times in ten, but another choice of orbitals often changes a share by 10 to 60% of itself, and typically moves a centre by 0.1 eV, or by 0.3 for an early metal's d and 0.7 for a metal's p."}, "notes": ["Our DFT code projects the states on free atoms' orbitals, made orthogonal by Löwdin's method, and our own script averages over energy, so counts and shares are approximate.", "A shell's centre is the mean energy of the middle 80% of its filled states, over all its element's atoms, and its marks are the means around their 10% and 90% points. Its count includes its share of the bonds, so a formally empty shell has one too.", "Energies are from the valence-band top, and states are counted down to −12 eV, or −17 for C 2p and Se 4p. A shell may have gaps between its marks, so its centre is a mean and needn't be a level. Weight in a distant band can pull a mark far out, and the centre too.", "The shares of the highest filled and the lowest empty state are means over any states that are degenerate with them. Those within 0.3 eV can differ, since a flatter band nearby can outweigh that state.", "The rest of the states lies in shells that aren't named, such as most elements' outer s, or in no orbital, as between the atoms.", "These states are calculated without spin–orbit coupling, which would split Se 4p."], "caution": "The crystal's structure or ground state is in some doubt; see the notes after the results.", "structure": {"cell": {"a": 9.599, "b": 12.983, "c": 5.731, "beta": 92.1}, "sites": [["C", "4e", 0.0242, 0.1193, 0.4322], ["C", "4e", 0.0818, 0.1589, 0.6393], ["C", "4e", 0.1081, 0.0695, 0.2763], ["C", "4e", 0.2241, 0.1492, 0.6895], ["C", "4e", 0.251, 0.0571, 0.3265], ["C", "4e", 0.3083, 0.098, 0.5351], ["C", "4e", 0.3373, 0.4994, 0.6646], ["C", "4e", 0.4617, 0.0294, 0.0819], ["H", "4e", 0.0166, 0.1974, 0.7623], ["H", "4e", 0.0636, 0.04, 0.1132], ["H", "4e", 0.0868, 0.6263, 0.1085], ["H", "4e", 0.2692, 0.1806, 0.8505], ["H", "4e", 0.4182, 0.0873, 0.5794], ["Se", "4e", 0.2646, 0.6304, 0.5684], ["Se", "4e", 0.45, 0.6562, 0.3149]], "relaxed_in": "r²SCAN+rVV10", "starting_structure": "a measured one from the Crystallography Open Database"}, "values": {"filled_shells": {"C 2p": {"electrons_per_atom": 3.0, "centre_eV": null, "lower_mark_eV": null, "upper_mark_eV": -2.3}, "H 1s": {"electrons_per_atom": 0.7, "centre_eV": -6.91, "lower_mark_eV": -10.8, "upper_mark_eV": -4.4}, "Se 4p": {"electrons_per_atom": 4.0, "centre_eV": -3.91, "lower_mark_eV": -7.7, "upper_mark_eV": -1.0}}, "shares_within_0.3_eV_of_the_valence_band_top_percent": {"Se 4p": 63, "C 2p": 34, "the rest": 2}, "shares_within_0.3_eV_of_the_conduction_band_bottom_percent": {"Se 4p": 72, "C 2p": 17, "the rest": 10}, "shares_of_the_highest_filled_state_percent": {"Se 4p": 64, "C 2p": 34, "the rest": 2}, "shares_of_the_lowest_empty_state_percent": {"Se 4p": 74, "C 2p": 16, "the rest": 10}}, "ground_state": {"method": "r²SCAN+rVV10", "program": "our DFT code", "energy_above_hull_meV_per_atom": 230, "magnetic_order": "none"}, "notes_on_the_results": {"notes": ["Part of C 2p lies far down, among the s bands, which pull its lower mark down to −12.6 eV, and can pull its centre too, which comes out at −6.41 eV, so neither is given as a value.", "The remaining notes are on the crystal's structure and ground state.", "Its volume ends 6% smaller than in the measured structure from which it began. The calculation leaves out thermal and zero-point expansion.", "In our tests on crystals of molecules, so narrow a gap in r²SCAN+rVV10 was typically 25 to 40% narrower than HSE06's, which may itself be too narrow."]}, "run_times": {"this_property": ["Our DFT code, r²SCAN+rVV10 single point with density of states (60 atoms, 45 k-points, 300-point k-mesh for the density of states): 2.1 min on 16 vCPUs (Intel Xeon)."]}}